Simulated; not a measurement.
{"material": "amorphous SiO₂/largely crystalline HfO₂ with an oxide layer of 75% Nb and 25% Ba", "family": "dipole layers between amorphous silica and largely crystalline hafnia", "design": {"dopant": "Nb", "codopant": "Ba", "share": 25}, "added_cations_1e14_per_cm2": {"Ba": 1.81, "Nb": 5.44}, "method": "Learned potentials made this structure. NEP89 quenched the two films, and PET-MAD relaxed them, and then, with every mass set to 25 u, melted the middle of the stack at 5000 K, held it at 3200 K for 4.5 ps, cooled it to 1400 K in 9 ps and then to 100 K, and relaxed it. r²SCAN at 500 eV (PAW, Γ point, dipole correction) then relaxed it for up to 12 steps, towards 0.12 eV/Å. Atoms tagged 0 stayed where the potentials put them, and those tagged 2 moved as one body. The undoped stacks' and crystalline oxides' values were calculated beforehand in the DFT code, with the same PAW files. A threshold shift is the vacuum step of a blank, which is the same stack with a layer of HfO₂, less this stack's.", "check_against_measurements": "This method missed its check: for six elements, differences between mean shifts were 0.32 V off, where 0.25 was allowed and predicting no change gives 0.44. That supports a large change's direction, and not its size. The other quantities are unchecked. No measured shift was compared for Ba. No measured shift was compared for Nb.", "limits": "There is no silicon channel, gate metal or fixed charge, and the layer was put at the interface by hand. The potentials have no explicit long-range electrostatics. PET-MAD's energies favour large dipoles more than r²SCAN's do, so it probably exaggerates differences between layers. The slab's free faces can set its gap. The melt's height is fixed by an assumed volume for each oxide, which the added thickness mostly repeats.", "note": "This is one small glass. Its step scatters from glass to glass by 0.6 to 1.2 V, depending on the layer, so only the mean of many is a prediction. A state's shares are as the DFT code divides it among the atoms, and another division would give other shares.", "zero_of_the_shifts": "The blank only adds HfO₂ to HfO₂, which should shift nothing, yet its vacuum step lies 0.26 ± 0.05 V from that of the stack with no layer, for an unknown cause. So the zero of these shifts is unsure by about that much, and those from the blank were mostly more negative than the measured ones.", "threshold_shift_of_all_cells_V": {"mean": -0.672, "standard_error": 0.066, "cells": 127, "mean_from_the_stack_with_no_layer": -0.406}, "r2SCAN": {"vacuum_step_hafnia_less_silica_eV": -0.388, "slab_gap_eV": 2.516, "highest_filled_state_shares": {"Si": 0.0, "O": 0.95, "Hf": 0.05, "Nb": 0.0, "Ba": 0.0}, "lowest_empty_state_shares": {"Si": 0.01, "O": 0.29, "Hf": 0.02, "Nb": 0.69, "Ba": 0.0}, "threshold_shift_V": -1.12, "largest_force_left_eV_per_angstrom": 0.564, "dopants": {"Ba": {"effective_coordination_number": 7.08, "oxygen_bond_angstrom": 2.832, "share_of_its_oxygens_on_Si": 0.15, "share_of_its_oxygens_on_Hf": 0.62}, "Nb": {"effective_coordination_number": 4.48, "oxygen_bond_angstrom": 1.917, "share_of_its_oxygens_on_Si": 0.38, "share_of_its_oxygens_on_Hf": 0.46}}, "Si_O_Si_bridges": 43, "oxygens_on_one_Si": 10, "O_O_bonds": 0}, "structure_from_the_learned_potentials": {"cell_angstrom": [10.5, 10.5, 30.0], "elements": "Si O O O O O O Si O Si O O Si O Si Si O O O O O O O Si O Si Si Si O Si O O Si O Si O O O Si Si O O O O O O Si Si O O O O O O Si Si O O O O O Si Si O O O O Si O Si O Si O Hf Hf O Hf Hf Hf O O Hf Hf O O Hf Hf O Hf O O O O O O O Hf O Hf Hf O O O Hf O O O O O O Hf O O Hf O O O Hf O O O Hf O O O Hf O Hf O O O O O O O Hf Hf O Hf Hf O O O O O O Nb O O O Nb O O Nb Ba Nb O O O Nb Nb Ba O O O O O O O", "tags": "0001010101010001011001101010100111000001011010011110001100101100101111101222212122212212112121222111122122112211111112222221122111212121122121111111111111111111111111111", "positions_angstrom": [[4.192, 7.309, 6.391], [10.113, 2.678, 7.067], [5.676, 0.878, 5.269], [5.893, 4.261, 11.627], [7.445, 2.252, 6.775], [8.513, 0.662, 13.877], [2.158, 2.069, 6.546], [6.442, 8.415, 11.752], [2.629, 6.923, 6.164], [2.906, 5.515, 13.866], [1.363, 6.406, 8.492], [1.287, 4.981, 10.731], [7.486, 5.762, 8.726], [6.693, 7.176, 8.612], [5.198, 10.013, 6.088], [9.133, 0.235, 9.669], [8.448, 8.192, 6.525], [7.896, 5.403, 10.243], [10.098, 6.986, 10.386], [10.499, 6.681, 6.124], [5.989, 3.708, 5.401], [3.566, 3.705, 10.555], [2.086, 7.532, 10.919], [3.377, 1.341, 7.341], [1.979, 10.147, 11.086], [1.363, 6.176, 6.864], [1.656, 0.777, 9.986], [5.959, 2.256, 6.152], [6.668, 9.915, 12.265], [1.162, 3.162, 7.227], [6.44, 9.789, 7.11], [9.343, 5.608, 12.437], [1.108, 6.487, 10.098], [1.484, 2.144, 10.938], [8.837, 1.728, 7.372], [5.156, 6.067, 6.032], [8.263, 9.516, 8.928], [6.666, 4.734, 7.772], [5.213, 7.354, 9.229], [10.215, 5.426, 13.776], [4.788, 8.552, 5.485], [6.994, 1.955, 12.111], [4.717, 5.997, 10.012], [4.737, 2.256, 7.252], [8.902, 0.288, 11.26], [1.644, 3.34, 8.783], [6.424, 5.077, 6.178], [7.797, 0.58, 12.458], [0.249, 0.247, 9.346], [3.242, 6.996, 14.482], [1.325, 5.533, 13.516], [8.926, 6.031, 8.042], [8.643, 1.626, 8.98], [3.774, 10.405, 6.758], [6.333, 3.244, 12.802], [8.797, 6.414, 11.162], [4.245, 7.67, 7.989], [7.83, 5.786, 5.677], [5.436, 8.418, 10.457], [1.404, 4.589, 6.541], [9.987, 6.678, 18.496], [2.123, 8.806, 11.96], [8.938, 6.659, 6.532], [8.978, 0.225, 6.76], [3.236, 4.479, 15.072], [2.813, 1.052, 8.839], [9.906, 3.978, 14.416], [1.982, 3.577, 10.306], [3.738, 5.415, 12.503], [4.492, 4.879, 11.166], [7.851, 7.674, 11.503], [8.029, 9.513, 7.317], [4.239, 1.639, 20.934], [9.509, 1.475, 24.304], [4.261, 9.308, 23.203], [0.762, 7.869, 24.728], [6.01, 1.473, 24.305], [2.68, 0.244, 17.14], [9.509, 6.724, 24.303], [4.16, 9.565, 21.001], [2.511, 8.192, 22.911], [7.759, 9.311, 23.206], [2.51, 6.721, 24.3], [0.959, 0.996, 16.947], [0.757, 5.429, 24.67], [0.76, 4.058, 23.202], [9.516, 5.512, 20.497], [7.755, 5.431, 24.676], [2.584, 0.444, 20.552], [0.866, 9.562, 21.039], [7.761, 2.623, 24.73], [7.806, 7.89, 16.898], [6.01, 2.944, 22.915], [4.678, 6.882, 20.2], [7.761, 7.873, 24.731], [4.259, 7.87, 24.729], [7.758, 4.061, 23.204], [5.017, 2.908, 13.719], [0.748, 8.174, 19.434], [5.992, 0.247, 20.591], [7.722, 1.539, 21.013], [2.51, 2.941, 22.909], [4.258, 2.62, 24.729], [2.481, 5.085, 17.367], [7.755, 0.182, 24.679], [9.498, 0.222, 22.719], [7.827, 4.241, 21.142], [2.311, 6.643, 18.918], [0.762, 2.62, 24.728], [2.506, 0.217, 22.718], [0.139, 2.444, 18.272], [7.685, 9.586, 21.043], [6.105, 4.232, 19.232], [4.388, 3.017, 19.424], [3.214, 1.371, 18.684], [1.089, 8.58, 13.212], [6.049, 1.677, 19.02], [0.76, 9.308, 23.202], [9.509, 8.196, 22.915], [6.005, 0.221, 22.719], [0.757, 0.179, 24.672], [4.26, 4.059, 23.202], [2.507, 5.467, 22.717], [3.76, 1.425, 15.866], [9.411, 3.941, 19.102], [6.01, 6.722, 24.304], [6.004, 5.47, 22.717], [6.21, 5.658, 20.653], [0.622, 6.82, 20.868], [8.92, 1.378, 18.778], [4.26, 0.179, 24.674], [9.155, 2.322, 16.373], [6.011, 8.194, 22.915], [4.231, 4.383, 21.074], [9.498, 5.471, 22.718], [7.677, 2.864, 19.59], [9.402, 0.184, 20.495], [9.51, 2.946, 22.915], [2.51, 1.472, 24.302], [2.351, 5.44, 20.639], [4.26, 5.428, 24.673], [2.491, 9.366, 18.807], [4.198, 3.856, 17.285], [2.596, 4.073, 19.179], [6.456, 2.836, 16.07], [9.878, 6.672, 14.769], [8.227, 3.654, 15.531], [7.359, 3.961, 13.822], [10.354, 8.684, 16.191], [0.757, 4.323, 21.107], [1.212, 7.989, 15.151], [0.78, 1.437, 19.962], [5.753, 7.66, 13.051], [4.622, 3.009, 15.615], [0.324, 1.408, 14.371], [4.262, 8.22, 18.944], [5.368, 9.595, 15.241], [9.718, 9.34, 19.057], [1.499, 6.579, 16.31], [4.498, 8.49, 14.197], [9.263, 6.963, 16.773], [7.451, 10.469, 16.897], [7.854, 6.629, 20.318], [2.519, 9.308, 15.567], [8.373, 5.205, 16.504], [1.028, 3.865, 17.11], [3.528, 9.189, 12.748], [5.638, 9.496, 18.867], [4.366, 7.514, 17.336]]}, "structure_after_r2SCAN": {"cell_angstrom": [10.5, 10.5, 30.0], "elements": "Si O O O O O O Si O Si O O Si O Si Si O O O O O O O Si O Si Si Si O Si O O Si O Si O O O Si Si O O O O O O Si Si O O O O O O Si Si O O O O O Si Si O O O O Si O Si O Si O Hf Hf O Hf Hf Hf O O Hf Hf O O Hf Hf O Hf O O O O O O O Hf O Hf Hf O O O Hf O O O O O O Hf O O Hf O O O Hf O O O Hf O O O Hf O Hf O O O O O O O Hf Hf O Hf Hf O O O O O O Nb O O O Nb O O Nb Ba Nb O O O Nb Nb Ba O O O O O O O", "tags": "0001010101010001011001101010100111000001011010011110001100101100101111101222212122212212112121222111122122112211111112222221122111212121122121111111111111111111111111111", "positions_angstrom": [[4.192, 7.309, 6.391], [10.113, 2.678, 7.067], [5.676, 0.878, 5.269], [5.947, 4.09, 11.223], [7.445, 2.252, 6.775], [8.459, 0.894, 13.756], [2.158, 2.069, 6.546], [6.431, 8.251, 11.945], [2.629, 6.923, 6.164], [2.924, 5.28, 13.575], [1.363, 6.406, 8.492], [1.314, 4.973, 10.681], [7.486, 5.762, 8.726], [6.693, 7.176, 8.612], [5.198, 10.013, 6.088], [9.165, 0.225, 9.645], [8.448, 8.192, 6.525], [7.892, 5.352, 10.198], [10.084, 6.974, 10.421], [10.499, 6.681, 6.124], [5.989, 3.708, 5.401], [3.556, 3.589, 10.42], [2.128, 7.507, 10.845], [3.377, 1.341, 7.341], [2.014, 10.121, 11.102], [1.363, 6.176, 6.864], [1.674, 0.741, 9.993], [5.959, 2.256, 6.152], [6.834, 9.751, 12.348], [1.162, 3.162, 7.227], [6.44, 9.789, 7.11], [9.437, 5.204, 12.161], [1.098, 6.481, 10.09], [1.453, 2.114, 10.937], [8.837, 1.728, 7.372], [5.156, 6.067, 6.032], [8.263, 9.516, 8.928], [6.666, 4.734, 7.772], [5.213, 7.354, 9.229], [10.275, 4.889, 13.481], [4.788, 8.552, 5.485], [6.931, 1.743, 11.726], [4.684, 5.923, 9.822], [4.737, 2.256, 7.252], [9.002, 0.215, 11.246], [1.644, 3.34, 8.783], [6.424, 5.077, 6.178], [7.813, 0.537, 12.338], [0.278, 0.228, 9.313], [2.942, 6.79, 14.092], [1.386, 4.908, 13.248], [8.926, 6.031, 8.042], [8.643, 1.626, 8.98], [3.774, 10.405, 6.758], [6.308, 3.061, 12.406], [8.809, 6.279, 11.163], [4.245, 7.67, 7.989], [7.83, 5.786, 5.677], [5.468, 8.25, 10.592], [1.404, 4.589, 6.541], [10.038, 6.129, 18.06], [2.144, 8.729, 11.948], [8.938, 6.659, 6.532], [8.978, 0.225, 6.76], [3.414, 4.335, 14.798], [2.813, 1.052, 8.839], [9.907, 3.428, 14.006], [1.961, 3.545, 10.299], [3.885, 5.284, 12.305], [4.531, 4.76, 10.927], [7.804, 7.4, 11.748], [8.029, 9.513, 7.317], [4.361, 1.139, 20.444], [9.615, 0.952, 23.78], [4.368, 8.785, 22.68], [0.869, 7.346, 24.204], [6.116, 0.95, 23.781], [2.911, -0.089, 16.608], [9.615, 6.201, 23.779], [4.286, 9.009, 20.423], [2.617, 7.669, 22.387], [7.865, 8.788, 22.683], [2.617, 6.198, 23.776], [1.101, 0.514, 16.539], [0.863, 4.906, 24.146], [0.866, 3.535, 22.678], [9.618, 5.008, 19.995], [7.861, 4.908, 24.153], [2.708, -0.073, 20.037], [1.004, 9.022, 20.509], [7.868, 2.1, 24.207], [7.662, 7.212, 16.59], [6.117, 2.421, 22.391], [5.033, 6.425, 19.318], [7.868, 7.35, 24.207], [4.366, 7.346, 24.205], [7.865, 3.538, 22.681], [4.938, 2.706, 13.228], [0.883, 7.676, 18.906], [6.111, -0.257, 20.078], [7.82, 1.031, 20.525], [2.617, 2.418, 22.386], [4.364, 2.097, 24.205], [2.522, 4.605, 16.891], [7.862, -0.341, 24.155], [9.604, -0.301, 22.196], [7.936, 3.729, 20.621], [2.516, 6.174, 18.451], [0.869, 2.097, 24.204], [2.612, -0.306, 22.194], [0.281, 1.951, 17.808], [7.78, 9.07, 20.505], [6.248, 3.718, 18.724], [4.514, 2.544, 18.934], [3.355, 0.936, 18.209], [0.941, 8.463, 13.029], [6.171, 1.17, 18.522], [0.867, 8.785, 22.679], [9.615, 7.673, 22.392], [6.112, -0.302, 22.195], [0.863, -0.344, 24.148], [4.366, 3.536, 22.678], [2.613, 4.944, 22.194], [3.323, 1.382, 15.168], [9.53, 3.428, 18.609], [6.117, 6.198, 23.78], [6.11, 4.947, 22.193], [6.347, 5.153, 20.131], [0.75, 6.306, 20.334], [9.076, 0.842, 18.339], [4.367, -0.345, 24.151], [9.273, 1.831, 16.058], [6.118, 7.671, 22.392], [4.338, 3.956, 20.525], [9.604, 4.948, 22.194], [7.804, 2.345, 19.092], [9.526, -0.348, 20.004], [9.616, 2.422, 22.392], [2.617, 0.949, 23.778], [2.415, 4.911, 20.135], [4.366, 4.904, 24.15], [2.631, 8.915, 18.269], [4.313, 3.429, 16.863], [2.633, 3.543, 18.677], [6.428, 2.2, 15.557], [9.907, 6.132, 14.461], [8.224, 2.961, 15.063], [7.315, 3.712, 13.462], [10.095, 8.191, 15.866], [0.844, 3.795, 20.593], [1.031, 7.594, 14.879], [0.916, 0.918, 19.506], [5.705, 7.696, 13.314], [4.631, 2.675, 15.129], [0.637, 1.148, 14.005], [4.39, 7.784, 18.266], [4.844, 9.722, 15.448], [9.819, 8.798, 18.576], [1.44, 6.205, 16.04], [4.294, 8.302, 14.475], [9.139, 6.318, 16.413], [7.721, 9.908, 16.514], [7.982, 6.141, 19.871], [2.37, 8.895, 15.311], [8.359, 4.546, 16.047], [1.127, 3.358, 16.557], [3.486, 9.005, 12.825], [5.734, 9.04, 18.263], [4.31, 7.306, 16.459]]}, "run_times": ["melt and quench of 2 cells with the learned potential PET-MAD, 64 runs (169 atoms): 2,236 to 5,344 s each on 4 vCPUs (AMD EPYC, Intel Xeon).", "r²SCAN relaxation, 127 runs (169 atoms): 127 to 1,087 s each on 16 vCPUs (AMD EPYC, Intel Xeon).", "HSE06 single point, 4 runs (169 atoms): 777 to 958 s each on 16 vCPUs (Intel Xeon)."]}